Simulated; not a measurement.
{"formula": "Ce2Ir3Si5", "space_group": "Ibam", "property": "orbital make-up of the electronic states", "method": {"name": "r²SCAN, with Löwdin's projections of the states", "program": "our DFT code", "known_error": "In our tests on 61 crystals, our DFT code and VASP agreed within 0.05 eV on a centre and 1 point on a share nine times in ten, but another choice of orbitals often changes a share by 10 to 60% of itself, and typically moves a centre by 0.1 eV, or by 0.3 for an early metal's d and 0.7 for a metal's p."}, "notes": ["Our DFT code projects the states on free atoms' orbitals, made orthogonal by Löwdin's method, and our own script averages over energy, so counts and shares are approximate.", "A shell's centre is the mean energy of the middle 80% of its filled states, over all its element's atoms, and its marks are the means around their 10% and 90% points. Its count includes its share of the bonds, so a formally empty shell has one too.", "Energies are from the Fermi level, and states are counted down to −12 eV, or −17 for Ce 5d and Si 3p. A shell may have gaps between its marks, so its centre is a mean and needn't be a level. Weight in a distant band can pull a mark far out, and the centre too.", "Densities of states are of both spins, and are converged to about 5%, except beside narrow peaks and in dips. Those at the Fermi level are averaged over about 0.1 eV, so beside a steep edge they take in its tail.", "The rest of the states lies in shells that aren't named, such as most elements' outer s, or in no orbital, as between the atoms. Most metals' empty p shells aren't projected on, so their neighbours' counts and shares take in part of that weight.", "The d shell of Ce is wide enough to take in part of the neighbours' states, so its weight in the filled states and at the Fermi level can be too high.", "These states are calculated without spin–orbit coupling, which would split Ce 4f and Ir 5d.", "The remaining notes are on the crystal's structure and ground state.", "r²SCAN leaves the 4f electron of trivalent Ce at the Fermi level, which can make an insulator a metal. A partly filled 4f shell has several states in r²SCAN, and a calculation can end in one that is up to 0.1 eV per atom above the lowest.", "r²SCAN can give a metal moments that are too large, or that the real one lacks, and can choose the wrong order."], "values": {"filled_shells": {"Ce 5d": {"electrons_per_atom": 2.5, "centre_eV": -3.09, "lower_mark_eV": -8.3, "upper_mark_eV": -0.5}, "Ce 4f": {"electrons_per_atom": 1.1, "centre_eV": -0.56, "lower_mark_eV": -2.9, "upper_mark_eV": 0.0}, "Ir 5d": {"electrons_per_atom": 8.0, "centre_eV": -3.57, "lower_mark_eV": -6.0, "upper_mark_eV": -1.5}, "Si 3p": {"electrons_per_atom": 2.7, "centre_eV": -4.03, "lower_mark_eV": -7.9, "upper_mark_eV": -0.9}}, "states_at_the_fermi_level_per_eV_per_atom": 0.57, "mean_states_per_eV_per_atom_in_ranges_from_the_fermi_level": {"−1.5 to 0 eV": 0.56, "−0.3 to 0 eV": 0.74, "0 to 0.3 eV": 0.57, "0 to 1.5 eV": 1.79}, "shares_at_the_fermi_level_percent": {"Ce 4f": 61, "Si 3p": 14, "Ir 5d": 11, "Ce 5d": 10, "the rest": 5}, "states_at_the_fermi_level_per_eV_per_atom_of_its_element": {"Ce 5d": 0.29, "Ce 4f": 1.72, "Ir 5d": 0.21, "Si 3p": 0.15}}, "structure": {"cell": {"a": 10.005, "b": 11.546, "c": 5.892}, "sites": [["Ce", "8j", 0.2304, 0.3698, 0], ["Ir", "4a", 0, 0, 0.25], ["Ir", "8j", 0.1146, 0.6391, 0], ["Si", "4b", 0.5, 0, 0.25], ["Si", "8g", 0, 0.2283, 0.25], ["Si", "8j", 0.1515, 0.1076, 0]], "relaxed_in": "r²SCAN", "starting_structure": "a calculated one from the Materials Project"}, "ground_state": {"method": "r²SCAN", "program": "our DFT code", "energy_above_hull_meV_per_atom": 0, "magnetic_order": "antiferromagnetic"}, "notes_on_the_results": {"notes": ["Within 1.5 eV of the Fermi level the density of states, per eV and atom and averaged over about 0.1 eV, is highest (3.72) at +1.15 eV. It stays above half of that from +0.98 to +1.48 eV. Within 1.5 eV of the Fermi level it is lowest (0.43) at −1.40 eV."]}, "run_times": {"this_property": ["Our DFT code, r²SCAN single point with density of states (20 atoms, 7×7×7 k-mesh, 13×13×13 k-mesh for the density of states, spin-polarised): 12 min on 16 vCPUs (AMD EPYC)."]}}